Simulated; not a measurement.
{"material": "amorphous SiO₂/largely crystalline HfO₂ with an oxide layer of 75% Dy and 25% Tl", "family": "dipole layers between amorphous silica and largely crystalline hafnia", "design": {"dopant": "Tl", "codopant": "Dy", "share": 75}, "added_cations_1e14_per_cm2": {"Dy": 5.44, "Tl": 1.81}, "method": "Learned potentials made this structure. NEP89 quenched the two films, and PET-MAD relaxed them, and then, with every mass set to 25 u, melted the middle of the stack at 5000 K, held it at 3200 K for 4.5 ps, cooled it to 1400 K in 9 ps and then to 100 K, and relaxed it. r²SCAN in our DFT code at 500 eV (PAW, Γ point, dipole correction) then relaxed it for up to 12 steps, towards 0.12 eV/Å. Atoms tagged 0 stayed where the potentials put them, and those tagged 2 moved as one body. The undoped stacks' and crystalline oxides' values were calculated beforehand in our DFT code, with the same PAW files. A threshold shift is the vacuum step of a blank, which is the same stack with a layer of HfO₂, less this stack's. The learned potential is poor for open 4f shells, so it melted Y in place of Dy, and only the DFT relaxation tells the two apart. There Dy is trivalent, with its 4f electrons held in the core, so their levels are left out of the gap.", "check_against_measurements": "This method missed its check: for six elements, differences between mean shifts were 0.32 V off, where 0.25 was allowed and predicting no change gives 0.44. That supports a large change's direction, and not its size. The other quantities are unchecked. Measured with Dy alone, in other stacks: about −0.25 V from a 1 nm cap, of which an unknown share reached the interface (Van Elshocht et al., Journal of Vacuum Science and Technology B 27, 209, 2009). No measured shift was compared for Tl.", "limits": "There is no silicon channel, gate metal or fixed charge, and the layer was put at the interface by hand. The potentials have no explicit long-range electrostatics. PET-MAD's energies favour large dipoles more than r²SCAN's do, so it probably exaggerates differences between layers. The slab's free faces can set its gap. The melt's height is fixed by an assumed volume for each oxide, which the added thickness mostly repeats.", "note": "This is one small glass. Its step scatters from glass to glass by 0.6 to 1.2 V, depending on the layer, so only the mean of many is a prediction. A state's shares are as our DFT code divides it among the atoms, and another division would give other shares.", "caution": "Some of these results are doubtful; see the notes after them.", "zero_of_the_shifts": "The blank only adds HfO₂ to HfO₂, which should shift nothing, yet its vacuum step lies 0.26 ± 0.05 V from that of the stack with no layer, for an unknown cause. So the zero of these shifts is unsure by about that much, and those from the blank were mostly more negative than the measured ones.", "threshold_shift_of_all_cells_V": {"mean": -0.504, "standard_error": 0.078, "cells": 124, "mean_from_the_stack_with_no_layer": -0.222}, "r2SCAN": {"vacuum_step_hafnia_less_silica_eV": -2.085, "slab_gap_eV": 3.582, "highest_filled_state_shares": {"O": 0.64, "Si": 0.0, "Hf": 0.05, "Dy": 0.0, "Tl": 0.31}, "lowest_empty_state_shares": {"O": 0.4, "Si": 0.0, "Hf": 0.56, "Dy": 0.02, "Tl": 0.01}, "threshold_shift_V": 0.584, "largest_force_left_eV_per_angstrom": 0.12, "dopants": {"Dy": {"effective_coordination_number": 5.51, "oxygen_bond_angstrom": 2.279, "share_of_its_oxygens_on_Si": 0.43, "share_of_its_oxygens_on_Hf": 0.7}, "Tl": {"effective_coordination_number": 5.29, "oxygen_bond_angstrom": 2.794, "share_of_its_oxygens_on_Si": 0.21, "share_of_its_oxygens_on_Hf": 0.86}}, "Si_O_Si_bridges": 41, "oxygens_on_one_Si": 14, "O_O_bonds": 0}, "structure_from_the_learned_potentials": {"cell_angstrom": [10.5, 10.5, 29.0], "elements": "O Si O O O O Si O O O Si O O O Si O O Si O Si O Si O O O Si O Si Si O Si Si O O O O Si O O O O O Si O O O O O Si Si Si Si O O O O O O O O Si O O Si Si Si O O Si O Si O O Hf O Hf Hf Hf Hf O Hf O Hf Hf O O Hf O Hf O Hf O Hf O O Hf O O O Hf O Hf O O O O O O O O O O Hf O O O O O O O O O O O Hf Hf Hf O Hf O O Hf O O O O Hf O Hf O Hf O O O O Dy O O Dy O Dy O Tl Dy O Dy Tl O O Dy O O", "tags": "010100001001101001000101011101000010001111011110110101011011111010010011112211221221121212112222111112212221122121222111122212211112121112222121111111111111111111", "positions_angstrom": [[2.121, 7.28, 5.074], [6.636, 8.497, 9.833], [10.264, 1.556, 7.809], [5.867, 2.844, 12.31], [2.691, 8.242, 7.564], [8.355, 8.876, 6.629], [4.831, 10.38, 5.958], [0.05, 10.174, 5.848], [2.702, 2.52, 15.834], [6.27, 8.581, 8.197], [0.687, 0.964, 6.586], [5.691, 9.588, 10.482], [1.738, 2.695, 9.401], [10.127, 7.461, 5.445], [2.6, 7.501, 10.834], [0.096, 8.623, 7.861], [5.405, 4.219, 6.224], [5.103, 6.046, 9.932], [1.073, 3.748, 7.414], [0.381, 2.865, 8.568], [3.674, 9.359, 5.38], [8.96, 5.714, 12.947], [3.021, 3.514, 5.551], [8.127, 8.781, 10.527], [0.8, 4.905, 5.09], [4.507, 3.579, 11.933], [7.278, 9.186, 13.078], [6.272, 10.261, 16.922], [0.868, 6.426, 5.658], [4.788, 4.724, 10.836], [1.425, 3.586, 5.839], [3.498, 0.993, 8.181], [4.831, 1.484, 5.484], [4.603, 10.494, 7.55], [7.497, 1.032, 14.409], [6.742, 6.724, 6.467], [9.913, 8.779, 6.399], [4.023, 2.496, 7.783], [3.196, 0.82, 9.776], [0.958, 4.354, 16.007], [9.649, 9.99, 12.417], [2.501, 6.328, 11.957], [6.857, 8.356, 6.711], [3.88, 7.073, 9.937], [2.763, 8.882, 11.587], [9.783, 3.386, 9.614], [6.395, 6.934, 10.331], [1.055, 6.288, 7.277], [3.36, 5.978, 13.278], [8.536, 8.805, 12.113], [1.317, 7.613, 8.167], [10.374, 0.95, 12.477], [0.813, 2.128, 5.436], [1.103, 0.843, 11.363], [2.126, 0.716, 7.328], [5.086, 0.138, 13.582], [9.292, 2.202, 12.023], [6.137, 9.443, 5.715], [4.708, 6.681, 13.708], [1.369, 7.39, 9.764], [6.536, 10.222, 14.078], [1.063, 3.368, 11.698], [3.45, 2.33, 11.634], [5.452, 5.758, 6.837], [9.996, 3.508, 11.221], [3.242, 7.932, 6.046], [4.287, 6.706, 6.231], [9.314, 4.906, 11.568], [4.372, 2.923, 6.24], [5.309, 5.519, 8.444], [2.116, 1.949, 10.74], [10.111, 5.169, 13.983], [5.895, 3.867, 18.061], [7.215, 2.976, 13.79], [2.643, 3.376, 21.905], [4.394, 4.79, 22.391], [2.527, 5.846, 16.397], [9.767, 0.131, 19.156], [4.393, 10.038, 22.404], [6.148, 5.902, 22.11], [6.207, 5.608, 19.101], [9.642, 3.373, 21.909], [0.893, 4.788, 22.391], [2.612, 5.511, 19.84], [9.8, 8.812, 18.51], [2.643, 0.65, 22.108], [9.624, 3.486, 19.733], [4.392, 8.664, 23.876], [2.594, 0.925, 19.742], [7.889, 3.415, 23.863], [3.397, 8.511, 18.606], [5.841, 3.47, 15.073], [9.644, 2.122, 23.492], [2.643, 8.624, 21.921], [4.39, 3.418, 23.861], [0.894, 10.036, 22.404], [9.006, 7.311, 12.603], [8.578, 1.877, 19.229], [0.89, 10.322, 20.312], [9.531, 5.084, 16.045], [4.854, 7.284, 19.505], [7.895, 4.788, 22.394], [0.893, 6.222, 23.921], [6.46, 6.406, 17.304], [4.394, 0.979, 23.921], [6.14, 3.378, 21.907], [6.141, 8.626, 21.921], [0.91, 2.303, 19.484], [8.005, 4.75, 20.118], [0.894, 0.978, 23.922], [0.896, 3.417, 23.861], [2.256, 4.697, 18.097], [2.644, 7.369, 23.5], [10.472, 1.109, 17.314], [7.899, 6.222, 23.924], [9.643, 0.645, 22.113], [6.146, 0.651, 22.11], [1.945, 7.318, 19.425], [5.465, 9.348, 17.991], [2.221, 5.904, 14.428], [0.676, 5.002, 20.292], [9.645, 5.9, 22.106], [9.642, 8.622, 21.919], [4.393, 6.224, 23.92], [4.618, 3.015, 16.728], [7.892, 10.036, 22.406], [6.144, 2.126, 23.491], [7.893, 9.994, 20.269], [1.35, 2.777, 17.439], [5.784, 1.283, 16.784], [4.226, 5.004, 16.222], [2.644, 2.127, 23.49], [3.268, 2.257, 18.34], [2.642, 5.903, 22.105], [7.505, 5.041, 13.368], [8.284, 6.556, 15.42], [6.277, 8.839, 19.867], [7.894, 0.977, 23.926], [9.645, 7.369, 23.5], [0.894, 8.664, 23.876], [6.145, 7.371, 23.502], [4.463, 4.857, 20.246], [7.889, 8.662, 23.877], [8.497, 3.467, 15.405], [0.537, 1.479, 13.855], [1.476, 3.577, 13.968], [4.266, 10.029, 20.249], [2.476, 10.209, 18.23], [6.121, 5.819, 15.138], [9.785, 3.668, 17.731], [4.223, 10.385, 11.616], [7.834, 10.266, 17.413], [2.213, 10.358, 15.265], [8.455, 1.917, 16.887], [3.639, 4.31, 13.136], [8.189, 7.845, 17.152], [5.967, 2.011, 19.801], [6.363, 9.399, 15.53], [3.064, 7.666, 16.875], [9.97, 7.083, 19.763], [9.728, 6.329, 17.678], [7.562, 7.364, 19.452]]}, "structure_after_r2SCAN": {"cell_angstrom": [10.5, 10.5, 29.0], "elements": "O Si O O O O Si O O O Si O O O Si O O Si O Si O Si O O O Si O Si Si O Si Si O O O O Si O O O O O Si O O O O O Si Si Si Si O O O O O O O O Si O O Si Si Si O O Si O Si O O Hf O Hf Hf Hf Hf O Hf O Hf Hf O O Hf O Hf O Hf O Hf O O Hf O O O Hf O Hf O O O O O O O O O O Hf O O O O O O O O O O O Hf Hf Hf O Hf O O Hf O O O O Hf O Hf O Hf O O O O Dy O O Dy O Dy O Tl Dy O Dy Tl O O Dy O O", "tags": "010100001001101001000101011101000010001111011110110101011011111010010011112211221221121212112222111112212221122121222111122212211112121112222121111111111111111111", "positions_angstrom": [[2.121, 7.28, 5.074], [6.613, 8.494, 9.835], [10.264, 1.556, 7.809], [5.85, 2.859, 12.34], [2.691, 8.242, 7.564], [8.355, 8.876, 6.629], [4.831, 10.38, 5.958], [0.05, 10.174, 5.848], [2.663, 2.52, 15.851], [6.27, 8.581, 8.197], [0.687, 0.964, 6.586], [5.645, 9.559, 10.494], [1.729, 2.703, 9.414], [10.127, 7.461, 5.445], [2.58, 7.474, 10.832], [0.096, 8.623, 7.861], [5.405, 4.219, 6.224], [5.098, 6.042, 9.928], [1.073, 3.748, 7.414], [0.381, 2.865, 8.568], [3.674, 9.359, 5.38], [8.93, 5.717, 12.96], [3.021, 3.514, 5.551], [8.095, 8.801, 10.543], [0.8, 4.905, 5.09], [4.491, 3.591, 11.945], [7.268, 9.211, 13.094], [6.246, 10.252, 16.935], [0.868, 6.426, 5.658], [4.783, 4.728, 10.849], [1.425, 3.586, 5.839], [3.498, 0.993, 8.181], [4.831, 1.484, 5.484], [4.603, 10.494, 7.55], [7.464, 1.039, 14.436], [6.742, 6.724, 6.467], [9.913, 8.779, 6.399], [4.023, 2.496, 7.783], [3.197, 0.837, 9.782], [0.921, 4.35, 16.026], [9.64, 9.992, 12.425], [2.486, 6.317, 11.974], [6.857, 8.356, 6.711], [3.864, 7.053, 9.946], [2.734, 8.861, 11.578], [9.784, 3.395, 9.616], [6.385, 6.933, 10.339], [1.055, 6.288, 7.277], [3.34, 5.981, 13.294], [8.512, 8.816, 12.12], [1.317, 7.613, 8.167], [10.363, 0.952, 12.476], [0.813, 2.128, 5.436], [1.109, 0.844, 11.382], [2.126, 0.716, 7.328], [5.057, 0.152, 13.588], [9.284, 2.195, 12.012], [6.137, 9.443, 5.715], [4.68, 6.692, 13.739], [1.354, 7.366, 9.762], [6.504, 10.231, 14.09], [1.043, 3.38, 11.715], [3.437, 2.348, 11.648], [5.452, 5.758, 6.837], [9.981, 3.512, 11.222], [3.242, 7.932, 6.046], [4.287, 6.706, 6.231], [9.288, 4.9, 11.589], [4.372, 2.923, 6.24], [5.309, 5.519, 8.444], [2.111, 1.957, 10.747], [10.077, 5.173, 14.008], [5.851, 3.857, 18.095], [7.177, 2.973, 13.82], [2.589, 3.364, 21.929], [4.34, 4.778, 22.415], [2.494, 5.827, 16.411], [9.707, 0.108, 19.163], [4.339, 10.025, 22.428], [6.094, 5.89, 22.135], [6.16, 5.595, 19.138], [9.588, 3.36, 21.933], [0.839, 4.775, 22.415], [2.554, 5.509, 19.858], [9.748, 8.784, 18.553], [2.589, 0.638, 22.132], [9.583, 3.475, 19.749], [4.338, 8.651, 23.9], [2.542, 0.895, 19.754], [7.835, 3.403, 23.888], [3.339, 8.49, 18.616], [5.803, 3.468, 15.099], [9.59, 2.109, 23.517], [2.588, 8.612, 21.945], [4.336, 3.406, 23.886], [0.84, 10.024, 22.428], [8.972, 7.317, 12.621], [8.525, 1.871, 19.253], [0.824, 10.327, 20.335], [9.49, 5.072, 16.061], [4.805, 7.278, 19.516], [7.841, 4.776, 22.418], [0.839, 6.21, 23.946], [6.414, 6.381, 17.342], [4.34, 0.967, 23.945], [6.086, 3.366, 21.931], [6.087, 8.613, 21.945], [0.854, 2.294, 19.501], [7.966, 4.75, 20.145], [0.84, 0.966, 23.947], [0.842, 3.404, 23.886], [2.224, 4.686, 18.118], [2.59, 7.357, 23.524], [10.419, 1.106, 17.331], [7.845, 6.21, 23.949], [9.589, 0.633, 22.137], [6.091, 0.638, 22.135], [1.893, 7.312, 19.444], [5.436, 9.343, 18.007], [2.202, 5.883, 14.447], [0.63, 4.99, 20.319], [9.591, 5.888, 22.131], [9.588, 8.609, 21.944], [4.339, 6.211, 23.944], [4.583, 3.006, 16.751], [7.838, 10.023, 22.43], [6.09, 2.114, 23.516], [7.836, 9.98, 20.289], [1.306, 2.773, 17.456], [5.772, 1.284, 16.818], [4.193, 4.997, 16.26], [2.59, 2.114, 23.514], [3.217, 2.241, 18.367], [2.588, 5.89, 22.13], [7.486, 5.032, 13.399], [8.239, 6.548, 15.456], [6.221, 8.827, 19.889], [7.84, 0.964, 23.95], [9.591, 7.356, 23.524], [0.84, 8.651, 23.9], [6.091, 7.359, 23.526], [4.405, 4.858, 20.277], [7.835, 8.65, 23.902], [8.437, 3.471, 15.448], [0.51, 1.494, 13.86], [1.463, 3.585, 13.976], [4.207, 10.01, 20.277], [2.427, 10.191, 18.24], [6.084, 5.807, 15.161], [9.742, 3.665, 17.754], [4.18, 10.37, 11.624], [7.812, 10.246, 17.416], [2.116, 10.373, 15.32], [8.398, 1.911, 16.928], [3.629, 4.313, 13.158], [8.132, 7.817, 17.193], [5.925, 1.999, 19.808], [6.313, 9.405, 15.536], [3.021, 7.647, 16.892], [9.883, 7.042, 19.791], [9.666, 6.306, 17.72], [7.514, 7.353, 19.486]]}, "notes_on_the_results": {"known_limit": "Where our DFT code holds a lanthanide's 4f shell in the core, it uses pslibrary's PAW files with an added f projector. That projector was set by agreement with VASP, so a repeat in VASP isn't wholly independent. "}, "run_times": ["melt and quench of 2 cells with the learned potential PET-MAD, 64 runs (162 atoms): 2,609 to 7,715 s each on 4 vCPUs (AMD EPYC, Intel Xeon).", "r²SCAN relaxation in our DFT code, 124 runs (162 atoms): 99 to 851 s each on 16 vCPUs (AMD EPYC, Intel Xeon).", "HSE06 single point in our DFT code, 4 runs (162 atoms): 441 to 795 s each on 16 vCPUs (AMD EPYC, Intel Xeon)."]}